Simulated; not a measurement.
{"formula": "Zn2TeSe", "space_group": "P3m1", "property": "self-trapping of a carrier as a small polaron", "of": {"carrier": "electron"}, "method": {"name": "r²SCAN+rVV10 supercell at one k-point, searched from several distortions in PBEsol, with the carrier's self-interaction avoided by taking its energy from an orbital of the distorted, neutral cell and its forces from a run with a twentieth of it", "program": "VASP 6.6.1, with our DFT code for the permittivities", "known_error": "In 34 cases in oxides and halides, of which only three were free holes, it agreed with measurement on whether a carrier traps itself."}, "notes": ["A starting distortion around a single atom was calculated for Zn, and for no other element.", "The values leave out spin–orbit coupling.", "The remaining notes are on the crystal's structure and ground state.", "Without spin–orbit coupling, a narrow gap in r²SCAN+rVV10 of a compound of Sb, Te, Hg or Tl can be too wide as well as too narrow.", "With spin–orbit coupling a gap in r²SCAN+rVV10 is usually too narrow, so it needn't be nearer the real one than the gap without."], "caution": "The crystal's structure or ground state is in some doubt; see the notes after the results.", "values": {"trapping_energy_eV": 0.0}, "structure": {"cell": {"a": 4.139, "c": 6.809}, "sites": [["Zn", "1a", 0, 0, 0], ["Zn", "1b", "1/3", "2/3", 0.4679], ["Te", "1a", 0, 0, 0.613], ["Se", "1b", "1/3", "2/3", 0.1092]], "relaxed_in": "r²SCAN+rVV10", "starting_structure": "a calculated one from the Alexandria database"}, "ground_state": {"method": "r²SCAN+rVV10", "program": "our DFT code", "energy_above_hull_meV_per_atom": 36, "magnetic_order": "none"}, "notes_on_the_results": {"notes": ["The supercell has 48 atoms, and its images lie 10.7 Å apart. In that cell, at one mean-value k-point, away from Γ, VASP relaxed three starting distortions with PBEsol, in which none bound the electron, and then the likeliest of them with r²SCAN+rVV10. In r²SCAN+rVV10, at that k-point, the undistorted cell's lowest empty orbital is 50% on Zn, 41% on Se and 8% on Te, counting only what lies within spheres about the atoms, which would miss much of it if it is s-like.", "No self-trapped electron was found. From the likeliest starting structure it spread too far to count as localised in both functionals, even when the forces that it exerts on the atoms were artificially increased. So the trapping energy is given as 0. A large polaron, wider than the cell, isn't ruled out.", "The remaining notes are on the crystal's structure and ground state.", "Another structure of this formula, one from Alexandria in space group I-42d, lies 22 meV per atom below the crystal."]}, "run_times": {"this_property": ["Our DFT code, r²SCAN single point, 2 runs (4 atoms): 5 s (144 k-points) and 7 s (450 k-points) on 4 vCPUs (AMD EPYC).", "Our DFT code, r²SCAN single point with band energies, 2 runs (4 atoms, 144 k-points): 5 s (bands at 4 k-points) and 9 s (bands at 82 k-points) on 4 vCPUs (AMD EPYC).", "Our DFT code, r²SCAN DFPT Γ-point phonons, permittivity and Born charges with their ground state (4 atoms, 288 k-points, 972-point k-mesh for the density and further k-points of its own for the field's response): 25 s on 16 vCPUs (AMD EPYC).", "pydefect, finite-size charge corrections: 3 s on 4 vCPUs (AMD EPYC)."]}}